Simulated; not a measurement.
{"formula": "Cu5MnBr12", "space_group": "C2/m", "property": "band gap", "method": {"name": "HSE06, without phonons or spin–orbit coupling", "program": "dft", "known_error": "In our tests on 44 magnetic insulators of 3d metals, HSE06 missed the measured gap, mostly an edge of absorption, by 0.7 eV on average, and was usually too wide."}, "notes": ["HSE06 can hold up moments and open a false gap in a compound that is really a metal, as many with one d electron or a mixed valence are.", "The remaining notes are on the crystal's structure and ground state.", "r²SCAN binds monovalent Cu in halides too weakly against divalent Cu and the metal, by 0.3 to 0.5 eV for each Cu atom in our tests against measurement. So it makes the real CuCl, CuBr and CuI unstable, and halides with less Cu too stable.", "r²SCAN+U+rVV10 can choose the wrong magnetic order, or give one to a crystal that really has none."], "caution": "The crystal's structure or ground state is in some doubt; see the notes after the results.", "structure": {"cell": {"a": 6.993, "b": 10.593, "c": 12.481, "beta": 79.18}, "sites": [["Cu", "2a", 0, 0, 0], ["Cu", "4g", 0, 0.3336, 0], ["Cu", "4h", 0, 0.1689, 0.5], ["Mn", "2d", 0, 0.5, 0.5], ["Br", "4i", 0.1752, 0, 0.3874], ["Br", "4i", 0.4252, 0, 0.8802], ["Br", "8j", 0.1734, 0.3232, 0.3746], ["Br", "8j", 0.0771, 0.166, 0.1187]], "relaxed_in": "r²SCAN+U+rVV10 (U = 1.7 eV on Mn)", "starting_structure": "a calculated one from the Alexandria database"}, "values": {"band_gap_eV": 1.61, "gap_type": null, "least_direct_gap_eV": null, "sizes_of_the_largest_moments_within_atomic_spheres_μB": {"Mn": 4.49, "Cu": 0.57, "Br": 0.16}}, "ground_state": {"method": "r²SCAN+U+rVV10", "program": "dft", "energy_above_hull_meV_per_atom": 14, "band_gap_eV": 0.57, "magnetic_order": "antiferromagnetic"}, "notes_on_the_results": {"notes": ["Whether the gap is direct is left open, since the calculated cell, of 36 atoms, is nearly 6 copies of a smaller one, whose bands it folds together.", "The remaining notes are on the crystal's structure and ground state.", "The crystal's relaxation moved far from the starting structure.", "In its magnetic order, a distortion shifts atoms by up to 0.01 Å, which is averaged out in the structure that is given."]}, "run_times": {"this_property": ["HSE06 single point with band energies (36 atoms, 8 k-points, bands at 6 k-points, spin-polarised): 4.2 min on 32 vCPUs (Intel Xeon)."]}}